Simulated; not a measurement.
{"formula": "NiP2", "space_group": "C2/c", "property": "elastic stiffness", "method": {"name": "r²SCAN, from the stresses under strains of about 1% with the atoms relaxed, at 0 K", "program": "dft", "known_error": "In our tests of r²SCAN on semiconductors and insulators without moments, the bulk modulus was typically 6% from the measured one (167 crystals), and the shear modulus 4%, mostly too high (57)."}, "notes": ["The constants are the independent ones, in Voigt's notation, with x along a and y in the plane of a and b.", "The first three moduli are a polycrystal's, as Hill's means of Reuss's and Voigt's bounds, and they give the sound speeds and the Debye temperature. The hydrostatic bulk modulus is a single crystal's, in the limit of zero pressure. The minimum conductivity is Cahill's estimate of what vibrations alone would carry in the same solid fully disordered, at high temperature, and isn't the crystal's.", "An elastically stable crystal can still have unstable vibrations.", "The remaining notes are on the crystal's structure and ground state.", "A real form can lie above another if it is made at high pressure or temperature. DFT can also misrank two forms, as r²SCAN puts rutile above anatase, and hcp Co above bcc."], "caution": "Some of these results are doubtful; see the notes after them.", "structure": {"cell": {"a": 6.472, "b": 5.574, "c": 5.596, "beta": 119.16}, "sites": [["Ni", "4c", 0.25, 0.25, 0], ["P", "8f", 0.1953, 0.115, 0.3332]], "relaxed_in": "r²SCAN", "starting_structure": "a measured one from the Crystallography Open Database"}, "values": {"bulk_modulus_GPa": 120, "shear_modulus_GPa": 76.2, "young_modulus_GPa": 189, "poisson_ratio": 0.24, "elastically_stable": true, "elastic_constants_GPa": {"C11": 132, "C12": 62.5, "C13": 101, "C22": 370, "C23": 73.9, "C33": 265, "C44": 133, "C55": 107, "C66": 50.1, "C15": -36.3, "C25": -1.8, "C35": -86.1, "C46": -40.0}, "density_g_per_cm3": 4.55, "hydrostatic_bulk_modulus_GPa": 101, "bulk_modulus_bounds_GPa": [101, 138], "shear_modulus_bounds_GPa": [59.2, 93.2], "universal_anisotropy_index": 3.2, "bulk_over_shear_modulus": 1.57, "young_moduli_along_x_y_z_GPa": [89.4, 330, 148], "linear_compressibilities_along_x_y_z_per_TPa": [6.33, 1.18, 2.34], "longitudinal_sound_speed_km_per_s": 6.98, "transverse_sound_speed_km_per_s": 4.09, "mean_sound_speed_km_per_s": 4.54, "debye_temperature_K": 552, "minimum_lattice_thermal_conductivity_W_per_m_K": 1.4}, "measured": ["Measured: density 4.576 g/cm³ (x-ray).", "Measured: density 4.62 g/cm³."], "ground_state": {"method": "r²SCAN", "program": "dft", "energy_above_hull_meV_per_atom": 20, "magnetic_order": "none"}, "notes_on_the_results": {"notes": ["The crystal is so anisotropic that its polycrystal's moduli are only a rough guide.", "The remaining notes are on the crystal's structure and ground state.", "The crystal lies 20 meV per atom above another structure of this formula, one built by analogy with a form of CoP₂, in space group Pnnm.", "In r²SCAN, a gap as narrow as this crystal's is often half the real one, or less."]}, "run_times": {"this_property": ["r²SCAN relaxation in a fixed cell for the elastic constants, 8 runs (6 atoms, 600 k-points): from 9 s (3 steps) to 31 s (4 steps) on 16 vCPUs, summing to 1.9 min."]}}